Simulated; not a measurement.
{"formula": "PbYCuO3", "space_group": "Cmcm", "property": "refractive index and optical absorption", "method": {"name": "r²SCAN by independent particles, moved to HSE06's gap, without excitons, local fields, phonons or spin–orbit coupling", "program": "dft", "known_error": "In our tests on 54 crystals with direct gaps over 1.2 eV, it missed the refractive index measured below the gap by 3% on average, while Abbe numbers were about a quarter too high, and absorption near the edge was often only half the measured."}, "notes": ["If p, d or f levels of Pb form a band edge, spin–orbit coupling mixes them, which can brighten a weak or forbidden transition, though not one that parity forbids, and can shrink the spread between polarisations.", "The onsets share the error of HSE06's gap. In our tests on 80 compounds of Cu or Ag, HSE06 missed the measured gap by 0.35 eV on average, and was usually too narrow.", "Coordinates of k are in the reciprocal axes of the conventional cell.", "The remaining notes are on the crystal's structure and ground state.", "r²SCAN binds monovalent Cu in oxides too weakly against divalent Cu and the metal, by about 0.1 eV for each Cu atom in our test against measurement. So it makes Cu₂O unstable against CuO and Cu, though the real one is stable.", "r²SCAN puts Cu's and Ag's filled d levels too high, so such a compound's gap is typically 0.8 to 1.5 eV too narrow, and can close.", "With spin–orbit coupling a gap in r²SCAN is usually too narrow, so it needn't be nearer the real one than the gap without."], "caution": "Some of these results are doubtful; see the notes after them.", "values": {"refractive_index_at_long_wavelengths": 2.33, "electronic_permittivity": 5.41, "refractive_index_at_589_nm": 2.47, "refractive_index_at_589_nm_by_polarisation": {"along a": 2.55, "along b": 2.58, "along c": 2.28}, "birefringence_at_long_wavelengths": 0.214, "birefringence_at_589_nm": 0.294, "abbe_number": 11, "onset_of_direct_absorption_at_1_per_μm_eV": 3.28, "onset_above_band_gap_eV": 0.33, "onset_of_direct_absorption_at_10_per_μm_eV": 3.52, "direct_absorption_at_589_nm_per_μm": 0, "efficiency_of_an_ideal_solar_cell_0.5_μm_thick_by_direct_absorption_percent": 2.1}, "structure": {"cell": {"a": 3.584, "b": 13.226, "c": 8.188}, "sites": [["Pb", "4c", 0, 0.3166, 0.25], ["Y", "4a", 0, 0, 0], ["Cu", "4c", 0, 0.6285, 0.25], ["O", "4c", 0, 0.9277, 0.25], ["O", "8f", 0, 0.3912, 0.5306]], "relaxed_in": "r²SCAN", "starting_structure": "a calculated one from the Open Quantum Materials Database"}, "ground_state": {"method": "r²SCAN", "program": "dft", "energy_above_hull_meV_per_atom": 66, "magnetic_order": "none"}, "notes_on_the_results": {"notes": ["Every transition is moved up by 0.91 eV, which makes the least direct gap 3.28 eV, as in HSE06. The band gap in HSE06 is 2.95 eV, and without phonons nothing is absorbed between the two.", "The transition across r²SCAN's least direct gap, at a point near k = (0.41, 1, 0.4), is weak: its Kane energy 2|p|²/m is 0.67 eV, as a mean over polarisations (2.0 along a, 0.00 along b and 0.04 along c). The first transition at that point whose mean Kane energy is 1 eV or more lies 0.51 eV higher.", "Some polarisation reaches 1 per μm at 3.28 eV, and at 3.44 eV all of them do, a spread of 0.17 eV. By axis, it is first reached at 3.28 eV along a, 3.29 eV along b and 3.44 eV along c.", "Up to 10 eV, the mean ε₂, smoothed by 0.1 eV, has peaks of 6.4 at 3.9 eV, 6.2 at 4.4 eV and 5.3 at 6.9 eV.", "Sunlight (AM1.5G) offers 2.2 mA/cm² above the band gap of 2.95 eV, of which a film 500 nm thick on a mirror, with no reflection at its front, absorbs 0.9 by direct transitions. With only the radiative loss of a perfect absorber with that gap, a film's efficiency would be 2.1%. With so indirect a gap a real film also absorbs with a phonon's help, as silicon does, and could be far more efficient.", "Spin–orbit coupling, which is left out, narrows the least direct gap by 0.18 eV, and may move the onsets by as much."]}, "run_times": {"this_property": ["HSE06 single point with band energies (12 atoms, 60 k-points, bands at 8 k-points): 24 s on 16 vCPUs (Intel Xeon).", "r²SCAN single point with independent-particle optics (12 atoms, 96 k-points, 113 bands, k·p interpolation between the k-points): 71 s on 4 vCPUs (Intel Xeon).", "r²SCAN single point with independent-particle optics (12 atoms, 96 k-points, 1 k-point for the optics, 29 empty bands): 27 s on 4 vCPUs (Intel Xeon).", "Together these used 13 vCPU-minutes."]}}